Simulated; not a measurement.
{"formula": "Ca2Rh3Ga5", "space_group": "Ibam", "property": "plasma frequency and Fermi velocity", "method": {"name": "r²SCAN", "program": "The DFT code and BoltzTraP2 26.3.1", "known_error": "In our tests on 28 metals, its plasma frequencies missed the measured ones by 13% in the median and were mostly too high, most of all in the magnets Fe and FeSn, at 1.7 and 2.6 times the measured."}, "notes": ["BoltzTraP2 interpolated the bands from 1926 irreducible k-points. The sums over the Fermi surface are at 300 K, without spin–orbit coupling. The plasma frequency is Drude's, unscreened. All electrons are taken to have one mean free path λ, which isn't calculated. Correlations that make electrons heavier are left out."], "structure": {"cell": {"a": 9.752, "b": 12.779, "c": 5.769}, "sites": [["Ca", "8j", 0.2269, 0.356, 0], ["Rh", "4a", 0, 0, 0.25], ["Rh", "8j", 0.081, 0.6476, 0], ["Ga", "4b", 0.5, 0, 0.25], ["Ga", "8g", 0, 0.2034, 0.25], ["Ga", "8j", 0.1793, 0.0862, 0]], "relaxed_in": "r²SCAN", "starting_structure": "a calculated one from the Alexandria database"}, "values": {"plasma_frequency_eV": 2.56, "rms_fermi_velocity_1e5_m_per_s": 2.88, "resistivity_times_mean_free_path_1e-16_ohm_m2": 23.8, "lowest_plasma_frequency_eV": 2.36, "highest_plasma_frequency_eV": 2.66, "resistivity_times_mean_free_path_along_best_axis_1e-16_ohm_m2": 22.0, "resistivity_times_mean_free_path_along_worst_axis_1e-16_ohm_m2": 27.2}, "ground_state": {"method": "r²SCAN", "program": "dft", "energy_above_hull_meV_per_atom": 1, "magnetic_order": "none"}, "notes_on_the_results": {"notes": ["The plasma frequency is 2.66 eV along a, 2.63 along b and 2.36 along c, with a root mean square of 2.56. On their own k-mesh, these sums have 0.54 states per eV and atom at the Fermi level.", "The resistivity times λ is 22.0 × 10⁻¹⁶ Ω m² along a, 22.9 along b and 27.2 along c, with a harmonic mean of 23.8."]}, "run_times": {"this_property": ["r²SCAN single point with band energies, 10 runs (20 atoms, 135 k-points): from 16 s (bands at 51 k-points) to 1.7 min (bands at 963 k-points) on 16 vCPUs, summing to 9.7 min.", "BoltzTraP2, band interpolation and Boltzmann transport, 5 runs (20 atoms, 8 bands): from 4 s (51 irreducible k-points) to 24 s (1,926 irreducible k-points) on 4 vCPUs (AMD EPYC), summing to 41 s.", "Together these used 2.6 vCPU-hours."]}}